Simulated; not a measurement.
{"formula": "TlErSnCl6", "space_group": "P312", "property": "refractive index and optical absorption", "method": {"name": "r²SCAN+rVV10 by independent particles, moved to HSE06's gap, without excitons, local fields, phonons or spin–orbit coupling", "program": "our DFT code", "known_error": "We have no test with 4f electrons held in the core, and in our tests on 54 other crystals with direct gaps over 1.2 eV, it missed the refractive index measured below the gap by 3% on average."}, "notes": ["The 4f electrons of Er are held in the core, so every transition from or to them is missing, and the real crystal can absorb light below these onsets.", "The onsets share the error of HSE06's gap. In our tests on ten halides of Tl or Pb, HSE06 without spin–orbit coupling missed the measured gap by 0.3 eV on average, either way.", "In our tests on five halides of Tl or Pb, HSE06's gap with the coupling was 0.4 to 1.0 eV narrower than the measured one.", "The remaining notes are on the crystal's structure and ground state.", "Er is calculated as trivalent, with its 4f electrons held in the core, so their moment and levels are left out. Its PAW file is pslibrary's, regenerated with an added f projector that was set by agreement with VASP.", "The gap in r²SCAN+rVV10 is usually too narrow, but the 4f levels that are left out, above all Pr's and Tb's, can really lie inside a wide gap, and make the real one narrower still.", "With spin–orbit coupling a gap in r²SCAN+rVV10 is usually too narrow, so it needn't be nearer the real one than the gap without.", "The ground state's values with spin–orbit coupling are our DFT code's without it, plus the changes that VASP finds in r²SCAN, since our DFT code can't add it with our PAW files that hold 4f electrons in the core."], "caution": "Some of these results are doubtful; see the notes after them.", "structure": {"cell": {"a": 7.168, "c": 6.413}, "sites": [["Tl", "1a", 0, 0, 0], ["Er", "1d", "1/3", "2/3", 0.5], ["Sn", "1f", "2/3", "1/3", 0.5], ["Cl", "6l", 0.0229, 0.3825, 0.2657]], "relaxed_in": "r²SCAN+rVV10", "starting_structure": "a calculated one from the Alexandria database"}, "values": {"refractive_index_at_long_wavelengths": 1.9, "electronic_permittivity": 3.62, "refractive_index_at_589_nm": 1.96, "refractive_index_at_589_nm_by_polarisation": {"across c": 1.98, "along c": 1.92}, "birefringence_at_long_wavelengths": 0.054, "birefringence_at_589_nm": 0.061, "abbe_number": 21, "onset_of_direct_absorption_at_1_per_μm_eV": 4.56, "onset_above_band_gap_eV": 0.03, "onset_of_direct_absorption_at_10_per_μm_eV": 4.67, "direct_absorption_at_589_nm_per_μm": 0, "efficiency_of_an_ideal_solar_cell_0.5_μm_thick_by_direct_absorption_percent": 0.0}, "ground_state": {"method": "r²SCAN+rVV10", "program": "our DFT code", "energy_above_hull_meV_per_atom": 46, "magnetic_order_without_4f_moments": "none"}, "notes_on_the_results": {"notes": ["Every transition is moved up by 0.56 eV, which makes the least direct gap 4.54 eV, as in HSE06. That is also its band gap, to within 0.02 eV.", "The transition across r²SCAN+rVV10's least direct gap, at Γ, is allowed: its Kane energy 2|p|²/m is 1.32 eV, as a mean over polarisations (0.00 across c and 4.0 along c).", "The polarisations' onsets lie close together: their spread, from where one reaches 1 per μm to where all do, is 0.05 eV.", "Up to 12 eV, the mean ε₂, smoothed by 0.1 eV, has peaks of 4.9 at 4.9 eV, 5.6 at 5.2 eV, 5.8 at 7.1 eV and 3.5 at 10.8 eV.", "Spin–orbit coupling, which is left out, narrows the least direct gap by an estimated 0.13 eV, and may move the onsets by as much.", "The remaining notes are on the crystal's structure and ground state.", "The ground state's band edges weren't searched for again with spin–orbit coupling, so its gap with that may be too wide."]}, "run_times": {"this_property": ["Our DFT code, HSE06 single point with band energies (9 atoms, 3×3×3 k-mesh, bands at 6 k-points): 81 s on 16 vCPUs (Intel Xeon).", "Our DFT code, r²SCAN+rVV10 single point with independent-particle optics (9 atoms, 80 k-points, 95 bands, k·p interpolation between the k-points): 50 s on 4 vCPUs (Intel Xeon).", "Our DFT code, r²SCAN+rVV10 single point with independent-particle optics (9 atoms, 80 k-points, 1 k-point for the optics, 30 empty bands): 32 s on 4 vCPUs (Intel Xeon).", "Together these used 27 vCPU-minutes."]}}